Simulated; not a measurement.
{"formula": "ScZrFe2", "space_group": "Fm-3m", "property": "Bader charges", "method": {"name": "r²SCAN, with Bader's analysis of the density", "program": "our DFT code", "known_error": "In our tests on over 100 crystals, our DFT code's and VASP's mean charges of an element differed by 0.01 e in the median, and by about 0.3 e at most, in perchlorates, where our DFT code's match a calculation with all the electrons."}, "notes": ["A Bader charge is not an oxidation state: in a salt it's usually smaller, and in an alloy it also counts how the atoms share the space.", "Our own script averages the atoms' charges, and gives any maximum of the density on a bond between two like atoms of a non-metal or metalloid to those atoms.", "Electrons between the atoms, as in an electride, count as an atom's unless the density has a maximum there.", "The remaining notes are on the crystal's structure and ground state.", "r²SCAN puts the magnetic metals Cr, Fe and Co too low in energy beside many of their compounds, so one that has been made can seem unstable, most of all where that element is among its competing phases.", "r²SCAN can give a metal moments that are too large, or that the real one lacks, and can choose the wrong order."], "structure": {"cell": {"a": 6.401}, "sites": [["Sc", "4a", 0, 0, 0], ["Zr", "4b", 0.5, 0.5, 0.5], ["Fe", "8c", 0.25, 0.25, 0.25]], "relaxed_in": "r²SCAN", "starting_structure": "a calculated one from the Alexandria database"}, "values": {"mean_charges_e": {"Sc": 1.4, "Zr": 1.07, "Fe": -1.24}, "mean_basin_volumes_Å3": {"Sc": 10.8, "Zr": 15.6, "Fe": 19.6}}, "ground_state": {"method": "r²SCAN", "program": "our DFT code", "energy_above_hull_meV_per_atom": 205, "magnetic_order": "antiferromagnetic"}, "run_times": {"this_property": ["Our DFT code, r²SCAN single point with Bader charges (8 atoms, 1,728 k-points, spin-polarised): 25 s on 16 vCPUs (AMD EPYC)."]}}